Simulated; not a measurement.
{"formula": "CaYAgAu", "space_group": "F-43m", "property": "relaxed structure and formation energy", "method": {"name": "r²SCAN", "program": "our DFT code", "known_error": "On alloys and other crystals with few anions or none in our tests, it missed measured formation enthalpies by 0.05 eV per atom and volumes by 1.5% on average. Its competing phases and elements may have used any of our builds. Put on one zero, their energies agreed within 0.13 meV per atom in nine of ten, but about one magnetic run in fifty ended in another state."}, "notes": ["A learned potential took the relaxation's first steps, and DFT finished it. No distortion of lower symmetry was looked for, except any that an order of spins or orbitals brings, so the crystal may be unstable against one.", "The values with spin–orbit coupling rest on a further run, with no atom moved. All the others leave it out. In our tests on six compounds, our DFT code and VASP differed by 0.01 eV per atom on average in the coupling's effect on the formation energy.", "The hull is built from a list of measured and predicted phases of these elements, in the same method. Most of those were relaxed by a learned potential and then loosely by DFT, which in a few left the potential's cell as it was.", "In our tests the cohesive energies of 22 transition metals missed by 0.4 eV per atom on average, and a compound carries its elements' errors in proportion.", "The states at the Fermi level are averaged over about 0.1 eV.", "The formation energy is relative to fcc Ca, hcp Y (ferromagnetic in r²SCAN, unlike the real metal; the moments lower that metal by about 40 meV per Y atom), fcc Ag and fcc Au.", "Our list of phases has no other structure of this formula, so none was compared."], "values": {"formation_energy_eV_per_atom": -0.581, "energy_above_hull_meV_per_atom": 50, "cohesive_energy_eV_per_atom": 3.71, "band_gap_eV": 0.0, "states_at_fermi_level_per_eV_per_atom": 0.68, "unenhanced_sommerfeld_coefficient_mJ_per_K2_per_mol_of_atoms": 1.59, "density_g_per_cm3": 7.7, "volume_Å3_per_atom": 23.39, "magnetic_order": "none", "formation_energy_with_spin_orbit_eV_per_atom": -0.596, "band_gap_with_spin_orbit_eV": 0.0, "states_at_fermi_level_with_spin_orbit_per_eV_per_atom": 0.69, "dimensions_of_bonding": 3, "is_polar": false, "nearest_neighbours_Å": {"Ca–Ag": 3.12, "Y–Ag": 3.12, "Y–Au": 3.12}, "neighbours": {"Ca": "4 Ag at 3.12 Å, 4 Au at 3.12 Å and 6 Y at 3.60 Å", "Y": "4 Ag at 3.12 Å, 4 Au at 3.12 Å and 6 Ca at 3.60 Å", "Ag": "4 Y at 3.12 Å, 4 Ca at 3.12 Å and 6 Au at 3.60 Å", "Au": "4 Y at 3.12 Å, 4 Ca at 3.12 Å and 6 Ag at 3.60 Å"}, "lowest_mixture_of_other_formulas": [{"formula": "CaAg", "space_group": "Cmcm", "share_of_atoms": 0.5, "formation_energy_eV_per_atom": -0.306, "structure_is_from": "the Materials Project"}, {"formula": "YAu", "space_group": "Cmcm", "share_of_atoms": 0.5, "formation_energy_eV_per_atom": -0.957, "structure_is_from": "the Materials Project"}], "energy_above_that_mixture_meV_per_atom": 50}, "structure": {"cell": {"a": 7.207}, "sites": [["Ca", "4a", 0, 0, 0], ["Y", "4b", 0.5, 0.5, 0.5], ["Ag", "4c", 0.25, 0.25, 0.25], ["Au", "4d", 0.75, 0.75, 0.75]], "relaxed_in": "r²SCAN", "before_relaxation": {"source": "a calculated one from the Alexandria database", "space_group": "F-43m", "cell": {"a": 7.26}, "sites": [["Ca", "4a", 0, 0, 0], ["Y", "4b", 0.5, 0.5, 0.5], ["Ag", "4c", 0.25, 0.25, 0.25], ["Au", "4d", 0.75, 0.75, 0.75]]}}, "notes_on_the_results": {"notes": ["No lower state came from starting with parallel or opposed spins."]}, "run_times": {"relaxation_and_ground_state": ["The learned potential PET-MAD, first guess at the structure, which DFT may not use (4 atoms): 12 s on 4 vCPUs (AMD EPYC).", "Our DFT code, r²SCAN single point, 9 runs: from 5 s (4 atoms, 7×7×7 k-mesh, light settings) to 23 s (8 atoms, 256 k-points, spin-polarised, light settings) on 4 vCPUs (AMD EPYC), summing to 87 s.", "Our DFT code, r²SCAN relaxation, 2 runs (4 atoms, 4 steps): 9 s (432 k-points) and 24 s (13×13×13 k-mesh) on 4 vCPUs (AMD EPYC).", "Our DFT code, r²SCAN single point with band energies (4 atoms, 8×8×8 k-mesh, bands at 96 k-points): 13 s on 4 vCPUs (AMD EPYC).", "Our DFT code, r²SCAN single point with density of states (4 atoms, 11×11×11 k-mesh): 11 s on 4 vCPUs (AMD EPYC).", "Our DFT code, r²SCAN+SOC single point with density of states (4 atoms, 11×11×11 k-mesh): 12 s on 16 vCPUs (AMD EPYC).", "Together these used 14 vCPU-minutes."]}}